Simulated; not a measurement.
{"formula": "CaZnOS", "space_group": "P6_3mc", "property": "relaxed structure and ground state", "method": {"name": "PBEsol", "program": "VASP 6.6.1", "in_general": "The crystal is relaxed with density functional theory in VASP, a plane-wave PAW code, using PBEsol, a GGA functional, with spin. DFT starts from a learned potential's guess (PET-MAD or PET-OMat) where that lies near the starting structure, and from the starting structure too where the guess goes far. A few collinear magnetic orders are tried wherever a moment survives, and the relaxation keeps the starting symmetry unless such an order lowers it. All this is at 0 K, for perfectly ordered crystals, without zero-point energy, spin–orbit coupling, a Hubbard U or long-range dispersion forces. VASP gives the energies, forces and stresses, and our own optimiser moves the atoms and the cell, with the stress corrected for the finite cutoff."}, "structure": {"cell": {"a": 3.727, "c": 11.244}, "sites": [["Ca", "2b", "1/3", "2/3", 0], ["Zn", "2a", 0, 0, 0.2291], ["O", "2a", 0, 0, 0.0603], ["S", "2b", "1/3", "2/3", 0.3111]], "relaxed_in": "PBEsol", "starting_structure": "a calculated one from the Materials Project", "before_relaxation": {"space_group": "P6_3mc", "cell": {"a": 3.779, "c": 11.515}, "sites": [["Ca", "2b", "1/3", "2/3", 0], ["Zn", "2a", 0, 0, 0.2287], ["O", "2a", 0, 0, 0.0609], ["S", "2b", "1/3", "2/3", 0.3107]]}}, "values": {"volume_Å3_per_atom": 16.91, "density_g_per_cm3": 3.77, "formation_energy_eV_per_atom": -1.923, "band_gap_eV": 2.76, "least_direct_gap_eV": 2.76, "magnetic_order": "none"}, "notes_on_the_results": {"notes": ["Relaxed CaZnOS: space group P6_3mc, 8 atoms in the primitive cell, 16.91 Å³ per atom, 3.77 g/cm³", "Neighbours: Ca has 3 O at 2.26 Å and 3 S at 3.02 Å [CaO₃S₃ octahedron, angles 76 to 111°; 1 more S at 3.50 Å]. Zn has 1 O at 1.90 Å and 3 S at 2.34 Å [ZnOS₃ tetrahedron, angles 106 to 113°]. O has 1 Zn at 1.90 Å and 3 Ca at 2.26 Å. S has 3 Zn at 2.34 Å and 3 Ca at 3.02 Å. The shortest Ca–Zn distance is 3.36 Å, Ca–Ca 3.73 Å and Zn–Zn 3.73 Å.", "Formation energy: −1.923 eV per atom, from fcc Ca (space group Fm-3m), hcp Zn (space group P6_3/mmc), O₂ molecules and orthorhombic S₈ (space group Fddd).", "Magnetism: no moments survive from a start with parallel spins.", "Band gap (PBEsol): 2.76 eV, direct, at Γ."]}, "run_times": {"this_calculation": ["VASP, PBEsol single point, 2 runs (8 atoms): 21 s (192 k-points) and 28 s (50 k-points, spin-polarised, light settings) on 16 vCPUs (AMD EPYC).", "The learned potential PET-OMat, finite-difference Hessian to precondition DFT's relaxation (8 atoms): 10 s on 4 vCPUs (Intel Xeon).", "VASP, PBEsol relaxation (8 atoms, 50 k-points, 3 steps): 48 s on 16 vCPUs (AMD EPYC).", "VASP, PBEsol single point with band energies (8 atoms, 72 k-points, bands at 66 k-points): 35 s on 16 vCPUs (AMD EPYC).", "Together these used 36 vCPU-minutes."]}}